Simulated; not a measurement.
{"formula": "Cs2Zn(SO4)2·6H2O", "space_group": "P2_1/c", "property": "point defect", "of": {"defect": "Zn vacancy"}, "method": {"name": "r²SCAN supercell at one k-point, searched from several starting structures in PBEsol, corrected for its size, and set against HSE06's band edges", "program": "VASP 6.6.1, with our DFT code for the band edges and the permittivity, and pydefect 0.10.1 for the correction"}, "notes": ["Charges from +2 to −2 were calculated, in a supercell of 124 atoms whose images lie 9.6 Å apart. There, at one mean-value k-point, away from Γ, VASP relaxed 23 defect structures with PBEsol, and then, with r²SCAN, the best at each charge that the defect held. A relaxation stops, often at its first step in the second functional, once it is predicted to gain under 4 meV more in the first or 8 meV in the second, and that gain is counted. One that runs out of steps may have up to 50 meV left. The size correction (after Kumagai and Oba) uses a static permittivity of 5.2 to 5.6 by axis.", "Only the nearest neighbours are listed, so longer bonds may be left out.", "The remaining notes are on the crystal's structure and ground state.", "The gap in r²SCAN is typically 20 to 30% too narrow, by our tests."], "caution": "Some of these results are doubtful; see the notes after them.", "structure": {"cell": {"a": 6.37, "b": 12.784, "c": 9.281, "beta": 106.84}, "sites": [["Cs", "4e", 0.355, 0.1449, 0.6291], ["Zn", "2a", 0, 0, 0], ["H", "4e", 0.0163, 0.6826, 0.6529], ["H", "4e", 0.0741, 0.5962, 0.7773], ["H", "4e", 0.0875, 0.1294, 0.2354], ["H", "4e", 0.3176, 0.0991, 0.2092], ["H", "4e", 0.3083, 0.6392, 0.5235], ["H", "4e", 0.3329, 0.5603, 0.4026], ["S", "4e", 0.2588, 0.6455, 0.1047], ["O", "4e", 0.0105, 0.1089, 0.8278], ["O", "4e", 0.0579, 0.6817, 0.1413], ["O", "4e", 0.1615, 0.1127, 0.1593], ["O", "4e", 0.1995, 0.5788, 0.9689], ["O", "4e", 0.294, 0.5644, 0.4972], ["O", "4e", 0.3865, 0.7373, 0.0811], ["O", "4e", 0.3972, 0.5833, 0.2331]], "relaxed_in": "r²SCAN", "starting_structure": "a measured one from the Crystallography Open Database"}, "values": {"stable_charges": null, "transition_levels": null, "formation_energy_with_fermi_level_at_valence_band_top_eV": null, "formation_energy_with_fermi_level_in_mid_gap_eV": null}, "ground_state": {"method": "r²SCAN", "program": "our DFT code", "energy_above_hull_meV_per_atom": 0, "magnetic_order": "none"}, "notes_on_the_results": {"notes": ["The band edges are HSE06's, by our DFT code, 6.8 eV apart. Aligned by the mean electrostatic potential, HSE06's valence-band top lies 0.84 eV below r²SCAN's, and its conduction-band bottom 0.33 eV above r²SCAN's, whose gap is 5.59 eV with the supercell's settings. Unless it is said below, a deep level stays put while those edges move, so its depth changes by that edge's shift.", "The defect's levels aren't settled, since at a charge of +2, +1, 0 and −2 a run didn't finish or didn't settle.", "The study goes on without counting those runs of the defect, so none of the numbers below is settled. That leaves no calculated state at a charge of +2, +1 and −2, though one there may be stable. It may lie far lower, so any formation energy below may be far too high, and any charge beyond those that were calculated is a guess. The states that are counted give no level in the gap.", "At a charge of 0, one H atom nearby moves 2.2 Å, and then has 1 O at 1.04 Å, while 4 other H atoms move 1.3 to 2.1 Å, and two O have formed a bond of 1.45 Å.", "Formation energy, not settled: 3.39 eV with the Fermi level in mid-gap (3.39 eV at the valence-band top and 3.39 eV at the conduction-band bottom), under the conditions of growth that favour the defect most, with a chemical potential, counted from the element at 0 K, of −2.96 eV for Zn, in equilibrium with O₂ gas at 1000 K and 1 bar, solid H₂O from the Materials Project and solid CsHSO₄ from the Materials Project. Under the conditions that favour it least, it costs 1.44 eV more.", "At a charge of +2, +1, 0 and −2 at least one starting structure didn't settle, or rearranged the whole cell, and is left out. At a charge of 0 or above, the vacancy's holes can bond the anions around it in many ways. So further starting structures brought those anions together, or moved one towards the empty site. The most promising new structures, if any, were also relaxed in r²SCAN, and count where it finds them clearly lower. A still lower one isn't ruled out."], "on_the_method": {"known_error": "This sort of defect wasn't checked systematically, but donors' levels deeper than 0.1 eV were 0.4 eV from measured ones on average, and anion vacancies' 0.6 eV; formation energies were 0.5 eV off for Schottky and Frenkel pairs, nearly all in halides, and a like calculation of neutral oxygen vacancies was 0.8 eV off."}}, "run_times": {"this_property": ["Our DFT code, r²SCAN single point (62 atoms, 12 k-points): 14 s on 16 vCPUs (Intel Xeon).", "Our DFT code, HSE06 single point with band energies (62 atoms, 8 k-points, bands at 2 k-points): 2.8 min on 32 vCPUs (Intel Xeon).", "Our DFT code, r²SCAN single point with band energies (62 atoms, 45 k-points, bands at 4 k-points): 19 s on 16 vCPUs (Intel Xeon).", "Our DFT code, r²SCAN DFPT Γ-point phonons, permittivity and Born charges with their ground state (62 atoms, 12 k-points, further k-points of its own for the field's response): 3.6 min on 16 vCPUs (Intel Xeon).", "pydefect, finite-size charge corrections, 2 runs: 2 to 3 s each on 4 vCPUs.", "Its runs, timed or not, include those on the perfect crystal, and any on an element, but not those behind its hull of competing phases."]}}